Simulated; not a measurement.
{"title": "Co-reactant's ligand exchange, on amorphous InGaZnO₄ with 6.9 OH per nm²: first AlCl₃ monomer binds at O–H and loses Cl as HCl; and in this step H₂O replaces the grafted group's Cl with OH, releasing HCl", "sort": "co-reactant's ligand exchange", "process": "Steps of this sort occur in a co-reactant's half-cycle of atomic layer deposition. These molecules and this surface are one of many combinations that were calculated for comparison, and need not be a working process.", "equation": "O–AlCl₂* + H₂O → O–AlCl(OH)* + HCl", "notation": "A star marks what is bound to the surface. The atoms before a grafted atom count the surface's hydrogens that its ligands have taken, and it may be bonded to more.", "surface": "amorphous InGaZnO₄ with 6.9 OH per nm², carrying the product of O–H* + AlCl₃ → O–AlCl₂* + HCl. Its Al atom is bonded to one O and one OH of the face's own", "molecules": ["AlCl₃, aluminium trichloride", "H₂O, water", "HCl, hydrogen chloride"], "series": [{"series": "on several surfaces: first AlCl₃ monomer binds at X–H and loses Cl as HCl; and in this step H₂O replaces the grafted group's Cl with OH, releasing HCl", "what_changes": "the surface", "here": "amorphous InGaZnO₄ with 6.9 OH per nm²"}, {"series": "on amorphous InGaZnO₄ with 6.9 OH per nm²: first MCl₃ binds at O–H and loses Cl as HCl; and in this step H₂O replaces the grafted group's Cl with OH, releasing HCl", "what_changes": "the central atom M", "here": "Al"}, {"series": "on amorphous InGaZnO₄ with 6.9 OH per nm²: first AlL₃ binds at O–H and loses L as HL; and in this step H₂O replaces the grafted group's L with OH, releasing HL", "what_changes": "the ligand L", "here": "Cl"}], "method": {"slab": "The slab was cut from a glass that the learned potential PET-MAD-S 1.6 quenched from the melt, and that r²SCAN+rVV10 relaxed to zero stress. Its lower part is held, and carries three split water molecules. That potential placed the water, and annealed the slab, and r²SCAN+rVV10 then chose among several forms. This is one patch of 1.2 nm² of one glass, whose sites differ from each other and from other patches'. For this record DFT relaxed all but the 49 held atoms of the slab's 107 (AlGa₁₂In₁₂Zn₁₂H₁₃O₅₅Cl₂), in a periodic cell of 10.83 by 10.76 Å at 88° (1.16 nm²) that is 27.5 Å high.", "dft": "Plane-wave PAW DFT in our DFT code, with a cutoff of 540 eV (around which the plane waves fade out), the Γ point alone, Gaussian smearing of 0.01 eV and a dipole correction. Each gas is one molecule in a box, at the same cutoff. Structures were converged on r²SCAN+rVV10's own forces, to 0.03 eV/Å unless a doubt says otherwise, by our optimiser, in which a learned potential only chooses the next point. Each energy is then a single point with a search for lower electronic states, magnetic ones included. The values in HSE06-D3(BJ), rev-vdW-DF2, RPBE and ωB97M-V are such single points on r²SCAN+rVV10's structures, and not those methods' own minima or saddles. RPBE has no dispersion term, so can put a state that dispersion binds, as it does a large adsorbed molecule, far too high.", "search": "Paths were searched with the potential PET-MAD (PET-MAD-S 1.6, learned from r²SCAN without spin), with D3(BJ) added. From 6 choices of reacting atoms it relaxed 224 poses with the bonds half made, tried to climb from 39 of them to saddles, and drove the bonds from 20 other starts, and found 14 paths, repeats included. The choices were of these sorts: at the grafted Al, with the molecule's hydrogen going straight to the Cl; at the grafted Al, with the molecule's proton passed on by an OH bonded to one Al and one In; at the grafted Al, with the molecule's proton passed on by an OH bonded to two Zn; at the grafted Al, with the molecule's proton passed on by an OH bonded to one Ga and one In. A second learned potential made 175 further searches for saddles and relaxed 200 poses of the adsorbed gas. 3 of the lowest paths were then tried in DFT. The record gives one that runs downhill from the gas if there is one, and otherwise the lowest, preferring those without side reactions. Each saddle has a negative curvature in DFT, and was followed down on both sides. A lower path, or another reaction altogether, may exist. Any barrier between the gas and the path's start wasn't searched for in DFT.", "zero_point_terms": "They are harmonic, from the vibrations of 9 atoms at and around the reacting bonds, with all the others held. Each is for r²SCAN+rVV10's own states, and needn't suit a method whose value is between others.", "warnings": "The optimiser's points go through the program's interface for dynamics, which can warn of a trajectory's energy whenever the search jumps to an unrelated structure. A real change of electronic state at a given structure shows against its single point, and is then listed as a doubt."}, "known_errors": ["This sort of step missed our check against measurements. Against 4 measured apparent activation energies, of silanes with silica's OH and of water with Al–CH₃, with zero-point terms added, r²SCAN+rVV10 was off by 0.27 eV on average (31% of their mean size), and too low in 2. On the same structures the error was 0.26 eV (30%) in HSE06-D3(BJ), 0.28 eV (33%) in rev-vdW-DF2, 0.48 eV (56%) in RPBE. Of 5 differences over 0.3 eV between those cases, r²SCAN+rVV10 had the right sign in 3, and was off by 0.45 eV (55%) on average. One reference was measured in supercritical CO₂, and one is our slope through two measured rates. No barrier of a metal precursor, or on a nitride, was checked. As a rough test of energies, one molecule's ligand exchanges in r²SCAN+rVV10 released this share of a whole cycle's measured heat, which includes the film's condensation: 72% for Al₂O₃.", "In 97 random steps of this kind, searched with one potential, a second search with twice the tries found a path more than 0.1 eV lower, or one with no barrier, in 16, where barriers averaged 0.9 eV. Three slower ones hadn't ended, and neither search can find a mechanism that wasn't among its routes.", "On our structures, mostly of non-metals, VASP's single points repeated 133 of r²SCAN+rVV10's barriers to 0.008 eV on average (1% of their mean size), and 159 reaction energies to 0.012 eV (1%). A finer k-mesh moved such values by under 0.01 eV on average (under 1%), and by 0.17 eV at most.", "Energies are electronic ones, extrapolated to no smearing, with no zero-point, thermal or entropy terms and no spin–orbit coupling. They hold for this slab and coverage, and the slab's size wasn't varied for this case."], "doubts": ["Some of these results are doubtful; see the notes after them."], "reacting_bonds": {"site_and_mechanism": "at the grafted Al, with the molecule's hydrogen going straight to the Cl", "bonds_to_form": ["H109–Cl106", "Al105–O108"], "bonds_to_break": ["O108–H109"], "bonds_free_to_break_or_stay": ["Al105–Cl106"]}, "outcome": "One saddle was found on the path. The path's largest rise is from the adsorbed complex to the products apart.", "values": [{"quantity": "barrier", "definition": "The energy of the saddle less that of the adsorbed complex. The path itself starts 0.61 eV above the latter, and no barrier between those two was calculated.", "eV": {"r²SCAN+rVV10": 0.89, "HSE06-D3(BJ)": 0.89, "rev-vdW-DF2": 0.85, "RPBE": 0.89, "ωB97M-V": 0.96}, "agreement": "The slab's 4 methods with dispersion span 0.11 eV, or 12% of r²SCAN+rVV10's value.", "zero_point_term_to_add_eV": {"r²SCAN+rVV10": -0.06}}, {"quantity": "saddle's energy from the gas", "definition": "The energy of the saddle less that of the reactants apart. It's negative where the saddle lies below the gas's level.", "eV": {"r²SCAN+rVV10": -0.09, "HSE06-D3(BJ)": 0.06, "rev-vdW-DF2": 0.03, "RPBE": 0.58, "ωB97M-V": 0.02}, "agreement": "The slab's 4 methods with dispersion disagree on the sign, and span 0.15 eV. RPBE, without dispersion, has the opposite sign to r²SCAN+rVV10.", "zero_point_term_to_add_eV": {"r²SCAN+rVV10": 0.05}}, {"quantity": "reverse barrier", "definition": "The energy of the saddle less that of the path's end.", "eV": {"r²SCAN+rVV10": 0.05, "HSE06-D3(BJ)": 0.09, "rev-vdW-DF2": 0.13, "RPBE": 0.33, "ωB97M-V": 0.05}, "agreement": "The slab's 4 methods with dispersion span 0.08 eV.", "zero_point_term_to_add_eV": {"r²SCAN+rVV10": 0.06}}, {"quantity": "largest rise", "definition": "Each method's own largest rise from one state to a later one, between the reactants and the products, among the states that it calculated. In r²SCAN+rVV10 it's from the adsorbed complex to the products apart.", "eV": {"r²SCAN+rVV10": 1.38, "HSE06-D3(BJ)": 1.31, "rev-vdW-DF2": 1.17, "RPBE": 0.89, "ωB97M-V": 1.33}, "agreement": "The slab's 4 methods with dispersion span 0.21 eV, or 15% of r²SCAN+rVV10's value.", "zero_point_term_to_add_eV": {"r²SCAN+rVV10": -0.19}}, {"quantity": "adsorption energy", "definition": "The energy of the adsorbed complex less that of the reactants apart. It's negative where the gas binds, before it reacts. Only places near the reacting sites were searched.", "eV": {"r²SCAN+rVV10": -0.98, "HSE06-D3(BJ)": -0.84, "rev-vdW-DF2": -0.81, "RPBE": -0.3, "ωB97M-V": -0.94}, "agreement": "The slab's 4 methods with dispersion agree on the sign, and span 0.17 eV, or 17% of r²SCAN+rVV10's value. RPBE, without dispersion, has the same sign as r²SCAN+rVV10.", "zero_point_term_to_add_eV": {"r²SCAN+rVV10": 0.12}}, {"quantity": "reaction energy", "definition": "The energy of the products apart less that of the reactants apart. It's negative where the step releases energy. The surface after was relaxed from this path's end, and may not be in its lowest form.", "eV": {"r²SCAN+rVV10": 0.4, "HSE06-D3(BJ)": 0.47, "rev-vdW-DF2": 0.36, "RPBE": 0.39, "ωB97M-V": 0.39}, "agreement": "The slab's 4 methods with dispersion agree on the sign, and span 0.11 eV, or 27% of r²SCAN+rVV10's value. RPBE, without dispersion, has the same sign as r²SCAN+rVV10.", "zero_point_term_to_add_eV": {"r²SCAN+rVV10": -0.07}}, {"quantity": "reaction energy to the lowest product found", "definition": "The same equation's energy, to the lowest product of a separate search over sites and conformers, which a learned potential proposed and DFT relaxed. No path to that product was calculated. This case's series take this value. Its route or site, before it relaxed: at the grafted Al, with the molecule's hydrogen going straight to the Cl. In it Al105 is bonded to O94, O108, O99 and Cl106; O108 is bonded to H110, Al105 and Zn75.", "eV": {"r²SCAN+rVV10": 0.24, "HSE06-D3(BJ)": 0.35, "rev-vdW-DF2": 0.25, "RPBE": 0.3, "ωB97M-V": 0.25}, "agreement": "The slab's 4 methods with dispersion agree on the sign, and span 0.11 eV, or 46% of r²SCAN+rVV10's value. RPBE, without dispersion, has the same sign as r²SCAN+rVV10."}, {"quantity": "reaction energy before anything leaves", "definition": "The energy of the path's end less that of the reactants apart.", "eV": {"r²SCAN+rVV10": -0.14, "HSE06-D3(BJ)": -0.03, "rev-vdW-DF2": -0.1, "RPBE": 0.25, "ωB97M-V": -0.03}, "agreement": "The slab's 4 methods with dispersion agree on the sign, and span 0.11 eV, or 79% of r²SCAN+rVV10's value. RPBE, without dispersion, has the opposite sign to r²SCAN+rVV10.", "zero_point_term_to_add_eV": {"r²SCAN+rVV10": -0.01}}, {"quantity": "desorption energy of what leaves", "definition": "The energy of the products apart less that of the path's end. It includes the surface's relaxation afterwards, and no barrier to it was searched for.", "eV": {"r²SCAN+rVV10": 0.53, "HSE06-D3(BJ)": 0.5, "rev-vdW-DF2": 0.46, "RPBE": 0.13, "ωB97M-V": 0.42}, "agreement": "The slab's 4 methods with dispersion agree on the sign, and span 0.11 eV, or 21% of r²SCAN+rVV10's value. RPBE, without dispersion, has the same sign as r²SCAN+rVV10.", "zero_point_term_to_add_eV": {"r²SCAN+rVV10": -0.06}}], "rate_constants": {"about": "log₁₀ of rates in s⁻¹ over one saddle at one site, by harmonic transition-state theory. Each takes its method's energies, and r²SCAN+rVV10's quantum vibrations of the atoms that the zero-point terms cover, with those under 50 cm⁻¹ raised to that. The spread is that of the methods with dispersion. It isn't the whole error, since tunnelling, other paths, anharmonic motion and the other atoms' entropy are left out. None is given where a barrier is too low for the theory, or from a molecule that the method binds by under 3kT. They haven't been checked against measurements, and aren't rates of growth or etching.", "tables": [{"of": "From the gas over the saddle. It's for a free site and an ideal gas at 1 Torr, and holds while adsorbed molecules mostly desorb again. None is given where they would mostly fill the site. The products lie above this saddle, so the whole step can be far slower.", "rates": [{"celsius": 100, "log10_per_second": {"r²SCAN+rVV10": null, "HSE06-D3(BJ)": 0.6, "rev-vdW-DF2": 1.0, "RPBE": -6.5, "ωB97M-V": null}}, {"celsius": 200, "log10_per_second": {"r²SCAN+rVV10": 2.4, "HSE06-D3(BJ)": 0.9, "rev-vdW-DF2": 1.1, "RPBE": -4.8, "ωB97M-V": 1.2}, "spread_in_decades": 1.5}, {"celsius": 300, "log10_per_second": {"r²SCAN+rVV10": 2.2, "HSE06-D3(BJ)": 1.0, "rev-vdW-DF2": 1.2, "RPBE": -3.6, "ωB97M-V": 1.3}, "spread_in_decades": 1.2}, {"celsius": 400, "log10_per_second": {"r²SCAN+rVV10": 2.2, "HSE06-D3(BJ)": 1.1, "rev-vdW-DF2": 1.3, "RPBE": -2.8, "ωB97M-V": 1.4}, "spread_in_decades": 1.1}]}, {"of": "From the adsorbed complex over the saddle. The molecule can desorb instead, so this doesn't rank gases by how readily they react. The products lie above this saddle, so the whole step can be far slower.", "rates": [{"celsius": 100, "log10_per_second": {"r²SCAN+rVV10": 1.2, "HSE06-D3(BJ)": 1.3, "rev-vdW-DF2": 1.9, "RPBE": 1.3, "ωB97M-V": 0.4}, "spread_in_decades": 1.5}, {"celsius": 200, "log10_per_second": {"r²SCAN+rVV10": 3.6, "HSE06-D3(BJ)": 3.6, "rev-vdW-DF2": 4.1, "RPBE": 3.7, "ωB97M-V": 2.9}, "spread_in_decades": 1.2}, {"celsius": 300, "log10_per_second": {"r²SCAN+rVV10": 5.1, "HSE06-D3(BJ)": 5.1, "rev-vdW-DF2": 5.6, "RPBE": 5.2, "ωB97M-V": 4.6}, "spread_in_decades": 1.0}, {"celsius": 400, "log10_per_second": {"r²SCAN+rVV10": 6.2, "HSE06-D3(BJ)": 6.2, "rev-vdW-DF2": 6.6, "RPBE": 6.3, "ωB97M-V": 5.7}, "spread_in_decades": 0.9}]}, {"of": "Backwards from the path's end over the saddle. The molecule can desorb instead, so this doesn't rank gases by how readily they react.", "rates": [{"celsius": 100, "log10_per_second": {"r²SCAN+rVV10": 10.5, "HSE06-D3(BJ)": 10.0, "rev-vdW-DF2": 9.4, "RPBE": null, "ωB97M-V": 10.5}, "spread_in_decades": 1.1}, {"celsius": 200, "log10_per_second": {"r²SCAN+rVV10": 10.7, "HSE06-D3(BJ)": 10.4, "rev-vdW-DF2": 9.9, "RPBE": null, "ωB97M-V": 10.7}, "spread_in_decades": 0.8}, {"celsius": 300, "log10_per_second": {"r²SCAN+rVV10": 10.9, "HSE06-D3(BJ)": 10.6, "rev-vdW-DF2": 10.2, "RPBE": null, "ωB97M-V": 10.9}, "spread_in_decades": 0.7}, {"celsius": 400, "log10_per_second": {"r²SCAN+rVV10": 11.1, "HSE06-D3(BJ)": 10.8, "rev-vdW-DF2": 10.4, "RPBE": null, "ωB97M-V": 11.1}, "spread_in_decades": 0.7}]}]}, "states": {"about": "All of these are r²SCAN+rVV10's, unless a key names another method. An atom's number is its place in the cell, and a bonded neighbour is any atom within about 1.3 times the sum of the covalent radii, which at a saddle can be a mere contact. Energies count from the surface before the step, with any arriving gas far away. An imaginary wavenumber is from DFT's curvature along a direction that the optimiser's model gave, so its size is a lower limit. Stiff vibrations are the harmonic ones above 1300 cm⁻¹, of the atoms around the reacting bonds alone. A slab's gap and edges are those of the whole thin slab at its k-points, surface states and underside included, so they aren't the material's own. Where a molecule has no bound empty level, its LUMO is a state of its box. The dipole is the whole cell's, and is positive where its positive end is on top.", "in_order": [{"state": "the surface before the step", "is": "a minimum", "lengths_Å": {"Al105–Cl106": 2.1}, "stiff_vibrations_per_cm": [3097], "bonded_neighbours_Å": {"Al105": "O94 1.73, O99 1.79, Cl106 2.10, Cl107 2.25", "Cl106": "Al105 2.10"}, "bader_charges_e": {"Al105": 2.53, "Cl106": -0.84}, "gap_eV": {"r²SCAN+rVV10": 2.22, "HSE06-D3(BJ)": 3.35}, "band_edges_from_the_vacuum_eV": {"r²SCAN+rVV10": {"highest_filled": -7.5, "lowest_empty": -5.28}, "HSE06-D3(BJ)": {"highest_filled": -8.35, "lowest_empty": -5.0}}, "dipole_e_Å": -1.22}, {"state": "the arriving gas", "is": "a molecule of H₂O", "lengths_Å": {"O108–H109": 0.96}, "stiff_vibrations_per_cm": [1642, 3811, 3913], "bonded_neighbours_Å": {"O108": "H109 0.96, H110 0.96", "H109": "O108 0.96"}, "bader_charges_e": {"O108": -1.13, "H109": 0.57}, "homo_lumo_gap_eV": {"r²SCAN+rVV10": 7.22, "HSE06-D3(BJ)": 7.97}}, {"state": "the adsorbed complex", "is": "a minimum off the path, the lowest that was found with the gas whole, which may lie at another site", "energy_eV": -0.98, "lengths_Å": {"O108–H109": 1.0, "O108–Ga70": 2.19, "H109–O66": 1.59}, "stiff_vibrations_per_cm": [1669, 2991, 3671, 3782], "bonded_neighbours_Å": {"O66": "H101 0.96, Ga81 1.82", "Ga70": "O74 1.86, O79 1.86, O77 1.89, O56 1.95, O108 2.19", "O108": "H110 0.97, H109 1.00, Ga70 2.19", "H109": "O108 1.00"}, "bader_charges_e": {"O66": -1.25, "Ga70": 1.98, "O108": -1.23, "H109": 0.66, "sum over the atoms from the gas": 0.02}, "gap_eV": {"r²SCAN+rVV10": 2.22, "HSE06-D3(BJ)": 3.35}, "dipole_e_Å": -0.93, "other_bonds_since_the_reactants": "Ga70–O108 formed"}, {"state": "the path's start", "is": "a minimum", "energy_eV": -0.37, "lengths_Å": {"H109–Cl106": 2.53, "Al105–O108": 1.94, "O108–H109": 0.97, "Al105–Cl106": 2.23}}, {"state": "the saddle", "is": "a saddle", "energy_eV": -0.09, "lengths_Å": {"H109–Cl106": 1.78, "Al105–O108": 1.84, "O108–H109": 1.07, "Al105–Cl106": 3.0}, "angles_deg": {"O108–H109–Cl106": 154, "Al105–Cl106–H109": 47, "H109–O108–Al105": 94, "Cl106–Al105–O108": 65}, "imaginary_wavenumber_per_cm": 27, "stiff_vibrations_per_cm": [1523, 2075, 3142, 3807], "bonded_neighbours_Å": {"Al105": "O94 1.70, O99 1.77, O108 1.84, Cl107 2.22", "Cl106": "none", "O108": "H110 0.96, H109 1.07, Al105 1.84", "H109": "O108 1.07"}, "bader_charges_e": {"Al105": 2.55, "Cl106": -0.73, "O108": -1.32, "H109": 0.6}, "gap_eV": {"r²SCAN+rVV10": 2.06, "HSE06-D3(BJ)": 3.05}, "dipole_e_Å": -0.55}, {"state": "the path's end", "is": "a minimum", "energy_eV": -0.14, "lengths_Å": {"H109–Cl106": 1.37, "Al105–O108": 1.74, "O108–H109": 1.54, "Al105–Cl106": 3.52}, "stiff_vibrations_per_cm": [1884, 3070, 3889], "bonded_neighbours_Å": {"Al105": "O94 1.72, O108 1.74, O99 1.78, Cl107 2.24", "Cl106": "H109 1.37", "O108": "H110 0.96, Al105 1.74", "H109": "Cl106 1.37"}, "bader_charges_e": {"Al105": 2.56, "Cl106": -0.52, "O108": -1.39, "H109": 0.44}, "gap_eV": {"r²SCAN+rVV10": 2.22, "HSE06-D3(BJ)": 3.35}, "dipole_e_Å": -0.89}, {"state": "the surface after the step", "is": "a minimum", "lengths_Å": {"Al105–O108": 1.7}, "stiff_vibrations_per_cm": [3156, 3938], "bonded_neighbours_Å": {"Al105": "O108 1.70, O94 1.73, O99 1.79, Cl107 2.28", "O108": "H110 0.95, Al105 1.70"}, "bader_charges_e": {"Al105": 2.56, "O108": -1.44}, "gap_eV": {"r²SCAN+rVV10": 2.22, "HSE06-D3(BJ)": 3.35}, "band_edges_from_the_vacuum_eV": {"r²SCAN+rVV10": {"highest_filled": -7.01, "lowest_empty": -4.8}, "HSE06-D3(BJ)": {"highest_filled": -7.87, "lowest_empty": -4.52}}, "dipole_e_Å": -0.9}, {"state": "the leaving gas", "is": "a molecule of HCl", "lengths_Å": {"H109–Cl106": 1.28}, "stiff_vibrations_per_cm": [2973], "bonded_neighbours_Å": {"Cl106": "H109 1.28", "H109": "Cl106 1.28"}, "bader_charges_e": {"Cl106": -0.29, "H109": 0.29}, "homo_lumo_gap_eV": {"r²SCAN+rVV10": 7.77, "HSE06-D3(BJ)": 8.29}}]}, "structures": {"about": "Positions in Å of the reacting groups and the atoms that hold them, with the vacuum along +z. The slab is periodic in its plane, so two bonded atoms may be printed a cell apart. The minima and saddles are r²SCAN+rVV10's.", "the path's start": "O94 10.28 10.30 17.29; O99 11.21 12.84 17.65; Al105 11.39 11.13 18.34; Cl106 11.89 9.45 19.72; Cl107 13.65 11.44 17.84; O108 10.56 11.92 19.91; H109 10.79 11.49 20.74; H110 10.55 12.88 19.98", "the saddle": "O94 10.27 10.38 17.31; O99 11.23 12.97 17.67; Al105 11.48 11.27 18.11; Cl106 12.17 8.45 18.86; Cl107 13.68 11.42 17.81; O108 11.37 10.90 19.91; H109 11.65 9.87 19.79; H110 12.01 11.31 20.51", "the path's end": "O94 10.32 10.35 17.31; O99 11.16 13.02 17.62; Al105 11.32 11.37 18.26; Cl106 11.15 8.20 19.77; Cl107 13.52 11.28 17.88; O108 11.06 11.08 19.95; H109 11.07 9.54 20.01; H110 11.62 11.45 20.63"}, "notes_on_the_results": {"doubts": ["The path's start lies 0.61 eV above the adsorbed complex. No path up to it was converged, so a higher saddle may lie there. Or a much easier way may start from that complex.", "In the adsorbed complex, from which the barrier counts, the gas is bonded to Ga70 and not to the reacting site. It binds there by 0.98 eV in r²SCAN+rVV10, so much of that value may be its release, and not the reaction's own barrier."]}, "run_times": ["search for the lowest product with the learned potential PET-MAD and D3(BJ), 2 runs (109 to 110 atoms): 557 to 675 s each on 16 vCPUs (AMD EPYC).", "first guesses at the step's saddles with the learned potential PET-MAD and D3(BJ), 2 runs (109 to 110 atoms): 452 to 554 s each on 16 vCPUs (AMD EPYC).", "relaxations with a learned potential, and not DFT, 3 runs (107 to 110 atoms): 35 to 38 s each on one shared H100.", "checks of the proposed structures with the learned potential PET-MAD and D3(BJ), 3 runs (109 to 110 atoms): 37 to 294 s each on 8 vCPUs (AMD EPYC, Intel Xeon).", "r²SCAN+rVV10 relaxation in our DFT code, with the learned potential PET-MAD choosing the steps, 15 runs (105 to 110 atoms): 53 to 111 s each on 16 vCPUs (AMD EPYC, Intel Xeon).", "r²SCAN+rVV10 single point in our DFT code, with a search for lower electronic states, 18 runs (105 to 110 atoms): 77 to 356 s each on 16 vCPUs (AMD EPYC, Intel Xeon).", "r²SCAN+rVV10 relaxation of a molecule in our DFT code, with the learned potential PET-MAD choosing the steps, 3 runs (2 to 4 atoms): 12 to 40 s each on 8 vCPUs (AMD EPYC, Intel Xeon).", "r²SCAN+rVV10 single point of a molecule in our DFT code, with a search for lower electronic states, 3 runs (2 to 4 atoms): 15 to 67 s each on 8 vCPUs (AMD EPYC, Intel Xeon).", "search for the step's paths with the learned potential PET-MAD and D3(BJ) (110 atoms): 6,664 s on 16 vCPUs (AMD EPYC).", "searches for saddles and their ends with a learned potential, and not DFT, 3 runs (110 atoms): 43 to 813 s each on one shared H100.", "turning groups about their bonds, with no energies: 4 s on 4 vCPUs (AMD EPYC).", "r²SCAN+rVV10 search for saddles and their ends in our DFT code, with the learned potential PET-MAD choosing the steps (110 atoms): 2,431 s on 16 vCPUs (Intel Xeon).", "rev-vdW-DF2 single point in our DFT code, with a search for lower electronic states, 2 runs (107 to 108 atoms): 93 to 180 s each on 16 vCPUs (AMD EPYC 9755, Intel Xeon).", "RPBE single point in our DFT code, with a search for lower electronic states, 2 runs (107 to 108 atoms): 25 to 59 s each on 16 vCPUs (AMD EPYC, Intel Xeon).", "HSE06-D3(BJ) single point in our DFT code, with a search for lower electronic states, 2 runs (107 to 108 atoms): 15 s each on one H100.", "ωB97M-V single point in our DFT code, with a search for lower electronic states, 2 runs (107 to 108 atoms): 25 s each on one H100.", "rev-vdW-DF2 single point of a molecule in our DFT code, with a search for lower electronic states, 2 runs (2 to 3 atoms): 11 to 32 s each on 8 vCPUs (AMD EPYC).", "RPBE single point of a molecule in our DFT code, with a search for lower electronic states, 2 runs (2 to 3 atoms): 6 to 18 s each on 8 vCPUs (AMD EPYC).", "HSE06-D3(BJ) single point of a molecule in our DFT code, with a search for lower electronic states, 2 runs (2 to 3 atoms): 12 to 32 s each on 8 vCPUs (AMD EPYC).", "ωB97M-V single point of a molecule in our DFT code, with a search for lower electronic states, 2 runs (2 to 3 atoms): 34 to 58 s each on 8 vCPUs (AMD EPYC).", "rev-vdW-DF2 single points on 4 structures in our DFT code, with a search for lower electronic states (110 atoms): 473 s on 16 vCPUs (Intel Xeon).", "RPBE single points on 4 structures in our DFT code, with a search for lower electronic states (110 atoms): 130 s on 16 vCPUs (AMD EPYC).", "HSE06-D3(BJ) single points on 4 structures in our DFT code, with a search for lower electronic states (110 atoms): 58 s on one H100.", "ωB97M-V single points on 4 structures in our DFT code, with a search for lower electronic states (110 atoms): 98 s on one H100.", "r²SCAN+rVV10 force constants by finite differences in our DFT code, 5 runs (107 to 110 atoms): 275 to 1,339 s each on 16 vCPUs (AMD EPYC, Intel Xeon).", "r²SCAN+rVV10 force constants by finite differences in our DFT code, 2 runs (2 to 3 atoms): 35 to 83 s each on 8 vCPUs (AMD EPYC, Intel Xeon)."]}